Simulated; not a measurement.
{"formula": "BiB3S6", "space_group": "P1", "property": "refractive index and optical absorption", "method": {"name": "r²SCAN with spin–orbit coupling, by independent particles, with the shift that would give HSE06's gap without the coupling, and without excitons, local fields or phonons", "program": "dft", "known_error": "In our tests it missed 15 measured gaps of compounds of Tl, Pb or Bi by 0.4 eV on average, mostly too low, and eight refractive indices were 4% too high."}, "notes": ["Each transition is smeared by 0.1 eV, which limits how well an onset is placed.", "The remaining notes are on the crystal's structure and ground state.", "Without spin–orbit coupling, the gap in r²SCAN of a compound of Pb, Bi or Po can be far wider than the real one, as it is in PbTe and Bi₂Te₃.", "With spin–orbit coupling a gap in r²SCAN is usually too narrow, so it needn't be nearer the real one than the gap without."], "values": {"refractive_index_at_long_wavelengths": 2.92, "electronic_permittivity": 8.5, "refractive_index_at_589_nm": 3.49, "refractive_index_at_589_nm_by_polarisation": {"at 15° from b": 3.18, "at 30° from c": 3.52, "at 34° from a": 3.77}, "birefringence_at_long_wavelengths": 0.23, "birefringence_at_589_nm": 0.592, "abbe_number": null, "onset_of_direct_absorption_at_1_per_μm_eV": 1.7, "onset_above_band_gap_eV": 0.31, "onset_of_direct_absorption_at_10_per_μm_eV": 2.08, "direct_absorption_at_589_nm_per_μm": 11, "efficiency_of_an_ideal_solar_cell_0.5_μm_thick_by_direct_absorption_percent": 22.0}, "structure": {"cell": {"a": 4.592, "b": 5.481, "c": 7.775, "alpha": 98.65, "beta": 92.38, "gamma": 114.33}, "sites": [["Bi", "1a", 0, 0, 0], ["B", "1a", 0.4475, 0.2428, 0.6632], ["B", "1a", 0.6951, 0.799, 0.5255], ["B", "1a", 1.0014, 0.3789, 0.3986], ["S", "1a", 0.0898, 0.0817, 0.461], ["S", "1a", 0.3509, 0.4125, 0.8664], ["S", "1a", 0.3748, 0.6493, 0.3341], ["S", "1a", 0.5479, 0.9527, 0.723], ["S", "1a", 0.7292, 0.2589, 0.1815], ["S", "1a", 0.8214, 0.5234, 0.5949]], "relaxed_in": "r²SCAN", "starting_structure": "a calculated one from the Open Quantum Materials Database"}, "ground_state": {"method": "r²SCAN", "program": "dft", "energy_above_hull_meV_per_atom": 92, "magnetic_order": "none"}, "notes_on_the_results": {"notes": ["Every transition is moved up by 0.50 eV, which without the coupling would make the least direct gap 2.02 eV, as in HSE06. The coupling narrows r²SCAN's least direct gap by 0.32 eV, to 1.20 eV, which the shift makes 1.70 eV. It narrows r²SCAN's band gap by 0.36 eV, and the same change turns the 1.76 eV in HSE06 into 1.40 eV.", "The polarisations' onsets lie close together: their spread, from where one reaches 1 per μm to where all do, is 0.05 eV.", "Up to 9 eV, the mean ε₂, smoothed by 0.1 eV, has peaks of 5.7 at 2.4 eV and 8.4 at 6.1 eV.", "Light of 589 nm lies above the direct gap, so the index there is the real part of a complex one, which we haven't tested and which can change fast with the wavelength. The mean index doesn't rise from 656 nm to 486, where it is 3.48 and 3.05, so it has no Abbe number.", "Sunlight (AM1.5G) offers 33.0 mA/cm² above the band gap of 1.40 eV, of which a film 500 nm thick on a mirror, with no reflection at its front, absorbs 22.0 by direct transitions. With only the radiative loss of a perfect absorber with that gap, a film's efficiency would be 22.0%. With so indirect a gap a real film also absorbs with a phonon's help, as silicon does, and could be far more efficient.", "Without the coupling, by the same functional and shift, absorption would reach 1 per μm at 2.06 eV, which is 0.30 eV above its band gap of 1.76 eV; the spread between polarisations would be 0.25 eV; at 589 nm the absorption would be 1.6 per μm and the index 3.30; a film's efficiency would be 17.7%."]}, "run_times": {"this_property": ["r²SCAN single point (10 atoms, 60 k-points): 7 s on 4 vCPUs (AMD EPYC).", "HSE06 single point with band energies (10 atoms, 90 k-points, bands at 10 k-points): 24 s on 16 vCPUs (AMD EPYC).", "r²SCAN+SOC single point with band energies (10 atoms, 60 k-points, with a search for the band edges over many further k-points): 10 s on 16 vCPUs (AMD EPYC).", "r²SCAN+SOC single point with independent-particle optics (10 atoms, 216 k-points, 1,728-point k-mesh for the optics, 132 bands): 6.5 min on 16 vCPUs (AMD EPYC).", "r²SCAN single point with independent-particle optics (10 atoms, 216 k-points, 1,728-point k-mesh for the optics, 66 bands): 55 s on 16 vCPUs (AMD EPYC).", "r²SCAN single point with independent-particle optics (10 atoms, 100 k-points, 50-point k-mesh for the optics, 66 bands, k·p interpolation between the k-points): 33 s on 4 vCPUs (AMD EPYC).", "Together these used 2.2 vCPU-hours."]}}